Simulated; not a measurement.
{"formula": "Ba3CrO5", "space_group": "I4/mcm", "property": "refractive index and optical absorption", "method": {"name": "r²SCAN+U by independent particles, moved to HSE06's gap, without excitons, local fields, phonons or spin–orbit coupling", "program": "dft", "known_error": "We have no test on magnets, and in our tests on 54 other crystals with direct gaps over 1.2 eV, it missed the refractive index measured below the gap by 3% on average."}, "notes": ["In a magnet one shift for all transitions is crude, and those within an ion's own shell, which colour many such crystals, are missing.", "The onsets share the error of HSE06's gap. In our tests on 44 magnetic insulators of 3d metals, HSE06 missed the measured gap, mostly an edge of absorption, by 0.7 eV on average, and was usually too wide.", "Coordinates of k are in the reciprocal axes of the conventional cell.", "The remaining notes are on the crystal's structure and ground state.", "In our tests on oxides, the gap in r²SCAN with a U missed measured ones by 0.5 eV on average, and was about as often too wide as too narrow.", "r²SCAN+U can choose the wrong magnetic order, or give one to a crystal that really has none."], "structure": {"cell": {"a": 7.285, "c": 11.722}, "sites": [["Ba", "4a", 0, 0, 0.25], ["Ba", "8h", 0.1799, 0.6799, 0], ["Cr", "4b", 0, 0.5, 0.25], ["O", "4c", 0, 0, 0], ["O", "16l", 0.1358, 0.6358, 0.3424]], "relaxed_in": "r²SCAN+U (U = 1 eV on Cr)", "starting_structure": "a calculated one from the Materials Project"}, "values": {"refractive_index_at_long_wavelengths": 1.96, "electronic_permittivity": 3.84, "refractive_index_at_589_nm": 2.01, "refractive_index_at_589_nm_by_polarisation": {"across c": 1.99, "along c": 2.03}, "birefringence_at_long_wavelengths": 0.03, "birefringence_at_589_nm": 0.043, "abbe_number": 26, "onset_of_direct_absorption_at_1_per_μm_eV": 3.25, "onset_above_band_gap_eV": 0.04, "onset_of_direct_absorption_at_10_per_μm_eV": 4.01, "direct_absorption_at_589_nm_per_μm": 0, "efficiency_of_an_ideal_solar_cell_0.5_μm_thick_by_direct_absorption_percent": 2.1}, "ground_state": {"method": "r²SCAN+U", "program": "dft", "energy_above_hull_meV_per_atom": 0, "magnetic_order": "antiferromagnetic"}, "notes_on_the_results": {"notes": ["Every transition is moved up by 1.45 eV, which makes the least direct gap 3.25 eV, as in HSE06. The band gap in HSE06 is 3.21 eV, and without phonons nothing is absorbed between the two.", "The transition across r²SCAN+U's least direct gap, at the zone-boundary point k = (0, 0, 1), is weak: its Kane energy 2|p|²/m is 0.29 eV, as a mean over polarisations (0.00 across c and 0.87 along c). No transition at that point up to 3.0 eV higher has a mean Kane energy of 1 eV.", "Some polarisation reaches 1 per μm at 3.25 eV, and at 3.49 eV all of them do, a spread of 0.25 eV. By axis, it is first reached at 3.49 eV across c and 3.25 eV along c.", "Up to 10 eV, the mean ε₂, smoothed, has 5 peaks, of which the lowest in energy and the most prominent are 0.64 at 3.5 eV, 0.92 at 4.1 eV, 4.7 at 7.6 eV and 6.6 at 8.2 eV."]}, "run_times": {"this_property": ["HSE06 single point with band energies (18 atoms, 3×3×3 k-mesh, bands at 2 k-points, spin-polarised): 83 s on 16 vCPUs (AMD EPYC).", "r²SCAN+U single point with independent-particle optics (18 atoms, 5×5×5 k-mesh, 103 empty bands, spin-polarised): 26 min on 4 vCPUs (Intel Xeon).", "r²SCAN+U single point with independent-particle optics (18 atoms, 5×5×5 k-mesh, 1 k-point for the optics, 68 empty bands, spin-polarised): 53 s on 16 vCPUs (Intel Xeon).", "Together these used 2.3 vCPU-hours."]}}